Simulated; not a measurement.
{"formula": "FeTi5(PO4)6", "space_group": "P1", "property": "electric field gradients and quadrupole couplings", "method": {"name": "r²SCAN+U (U = 2.5 eV on Fe and 1.4 eV on Ti)", "program": "dft", "known_error": "In our tests on 74 crystals, none a known magnet or with a U, 83 quadrupole couplings lay typically 10% from the measured ones, but small ones can be far off, and in four salts with nearly degenerate d orbitals Fe's Mössbauer splittings were mostly 1.6 to 3 times too large."}, "notes": ["The gradients are for atoms at rest. Vzz is the tensor's principal value of largest size. A coupling is the size of eQVzz/h, for the isotope's tabulated quadrupole moment Q (Stone, IAEA, INDC(NDS)-0833, 2021). A site's number counts its element's sites in the structure's order.", "The gradients are those of the magnetic state, whose order, uneven filling of the orbitals or slight distortion can give a site a gradient or an asymmetry that the structure's symmetry forbids. Where it makes a site's atoms differ, the largest is given. An NQR line leaves out the hyperfine field of that order, which would split it.", "The remaining notes are on the crystal's structure and ground state.", "In our tests on oxides, the gap in r²SCAN with a U missed measured ones by 0.5 eV on average, and was about as often too wide as too narrow.", "r²SCAN+U can choose the wrong magnetic order, or give one to a crystal that really has none.", "With a U, an order of the d orbitals can distort a crystal far more than it really does."], "caution": "Some of these results are doubtful; see the notes after them.", "structure": {"cell": {"a": 8.395, "b": 8.453, "c": 8.456, "alpha": 61.64, "beta": 61.94, "gamma": 62.02}, "sites": [["Fe", "1a", 0, 0, 0], ["Ti", "1a", 0.142, 0.1471, 0.1423], ["Ti", "1a", 0.2863, 0.2923, 0.286], ["Ti", "1a", 0.4997, 0.5022, 0.4996], ["Ti", "1a", 0.6452, 0.6496, 0.644], ["Ti", "1a", 0.79, 0.7949, 0.7888], ["P", "1a", 0.0995, 0.6917, 0.3959], ["P", "1a", 0.1944, 0.6043, 0.8933], ["P", "1a", 0.3955, 0.1023, 0.6894], ["P", "1a", 0.5987, 0.8987, 0.191], ["P", "1a", 0.69, 0.4014, 0.1001], ["P", "1a", 0.895, 0.1972, 0.5988], ["O", "1a", 0.032, 0.6619, 0.8203], ["O", "1a", 0.049, 0.2025, 0.4003], ["O", "1a", 0.1039, 0.8852, 0.2426], ["O", "1a", 0.1298, 0.5394, 0.3291], ["O", "1a", 0.1744, 0.7504, 0.9582], ["O", "1a", 0.1951, 0.407, 0.049], ["O", "1a", 0.2444, 0.0998, 0.8847], ["O", "1a", 0.2554, 0.6276, 0.4796], ["O", "1a", 0.3287, 0.1349, 0.5354], ["O", "1a", 0.3921, 0.5738, 0.7357], ["O", "1a", 0.3993, 0.0534, 0.193], ["O", "1a", 0.4767, 0.2592, 0.6283], ["O", "1a", 0.539, 0.3309, 0.1306], ["O", "1a", 0.5529, 0.9057, 0.7124], ["O", "1a", 0.5681, 0.7408, 0.3872], ["O", "1a", 0.6258, 0.4817, 0.2567], ["O", "1a", 0.6557, 0.8284, 0.0285], ["O", "1a", 0.7149, 0.5572, 0.9032], ["O", "1a", 0.7375, 0.3943, 0.5686], ["O", "1a", 0.7456, 0.9657, 0.1699], ["O", "1a", 0.8225, 0.0357, 0.6529], ["O", "1a", 0.887, 0.2509, 0.1031], ["O", "1a", 0.9014, 0.7162, 0.5519], ["O", "1a", 0.9604, 0.173, 0.7473]], "relaxed_in": "r²SCAN+U (U = 2.5 eV on Fe and 1.4 eV on Ti)", "starting_structure": "a calculated one from the Alexandria database"}, "values": {"sites": {"Fe": {"Vzz_1e21_V_per_m2": -17.1, "asymmetry": 0.44}, "Ti1": {"Vzz_1e21_V_per_m2": 9.39, "asymmetry": 0.88, "Vzz_axis": "at 33° to its shortest bond (to O)", "isotope": "49Ti", "quadrupole_coupling_size_MHz": 56.1, "highest_NQR_line_MHz": 11.0}, "Ti2": {"Vzz_1e21_V_per_m2": -8.57, "asymmetry": 0.08, "Vzz_axis": "at 61° to its shortest bond (to O)", "isotope": "49Ti", "quadrupole_coupling_size_MHz": 51.2, "highest_NQR_line_MHz": 11.0}, "Ti3": {"Vzz_1e21_V_per_m2": 0.57, "asymmetry": 0.57, "Vzz_axis": "towards a neighbouring O", "isotope": "49Ti", "quadrupole_coupling_size_MHz": 3.43, "highest_NQR_line_MHz": 0.71}, "Ti4": {"Vzz_1e21_V_per_m2": -4.98, "asymmetry": 0.61, "Vzz_axis": "at 72° to its shortest bond (to O)", "isotope": "49Ti", "quadrupole_coupling_size_MHz": 29.8, "highest_NQR_line_MHz": 6.12}, "Ti5": {"Vzz_1e21_V_per_m2": 1.0, "asymmetry": 0.92, "Vzz_axis": "at 12° to its shortest bond (to O)", "isotope": "49Ti", "quadrupole_coupling_size_MHz": 5.99, "highest_NQR_line_MHz": 1.17}, "P1": {"Vzz_1e21_V_per_m2": -2.37, "asymmetry": 0.23}, "P2": {"Vzz_1e21_V_per_m2": -3.36, "asymmetry": 0.21}, "P3": {"Vzz_1e21_V_per_m2": -2.43, "asymmetry": 0.3}, "P4": {"Vzz_1e21_V_per_m2": -3.05, "asymmetry": 0.41}, "P5": {"Vzz_1e21_V_per_m2": -2.11, "asymmetry": 0.59}, "P6": {"Vzz_1e21_V_per_m2": -3.32, "asymmetry": 0.26}, "O1": {"Vzz_1e21_V_per_m2": 9.71, "asymmetry": 0.03, "isotope": "17O", "quadrupole_coupling_size_MHz": 6.01, "highest_NQR_line_MHz": 1.8}, "O2": {"Vzz_1e21_V_per_m2": 9.53, "asymmetry": 0.49, "isotope": "17O", "quadrupole_coupling_size_MHz": 5.9, "highest_NQR_line_MHz": 1.7}, "O3": {"Vzz_1e21_V_per_m2": 9.83, "asymmetry": 0.33, "isotope": "17O", "quadrupole_coupling_size_MHz": 6.09, "highest_NQR_line_MHz": 1.79}, "O4": {"Vzz_1e21_V_per_m2": 9.69, "asymmetry": 0.06, "isotope": "17O", "quadrupole_coupling_size_MHz": 6.0, "highest_NQR_line_MHz": 1.8}, "O5": {"Vzz_1e21_V_per_m2": 9.1, "asymmetry": 0.15, "isotope": "17O", "quadrupole_coupling_size_MHz": 5.63, "highest_NQR_line_MHz": 1.68}, "O6": {"Vzz_1e21_V_per_m2": 9.47, "asymmetry": 0.48, "isotope": "17O", "quadrupole_coupling_size_MHz": 5.86, "highest_NQR_line_MHz": 1.69}, "O7": {"Vzz_1e21_V_per_m2": 9.94, "asymmetry": 0.37, "isotope": "17O", "quadrupole_coupling_size_MHz": 6.15, "highest_NQR_line_MHz": 1.8}, "O8": {"Vzz_1e21_V_per_m2": 9.45, "asymmetry": 0.01, "isotope": "17O", "quadrupole_coupling_size_MHz": 5.85, "highest_NQR_line_MHz": 1.76}, "O9": {"Vzz_1e21_V_per_m2": 9.74, "asymmetry": 0.06, "isotope": "17O", "quadrupole_coupling_size_MHz": 6.03, "highest_NQR_line_MHz": 1.81}, "O10": {"Vzz_1e21_V_per_m2": 9.54, "asymmetry": 0.48, "isotope": "17O", "quadrupole_coupling_size_MHz": 5.91, "highest_NQR_line_MHz": 1.7}, "O11": {"Vzz_1e21_V_per_m2": 9.54, "asymmetry": 0.5, "isotope": "17O", "quadrupole_coupling_size_MHz": 5.91, "highest_NQR_line_MHz": 1.7}, "O12": {"Vzz_1e21_V_per_m2": 9.48, "asymmetry": 0.04, "isotope": "17O", "quadrupole_coupling_size_MHz": 5.87, "highest_NQR_line_MHz": 1.76}, "O13": {"Vzz_1e21_V_per_m2": 9.7, "asymmetry": 0.03, "isotope": "17O", "quadrupole_coupling_size_MHz": 6.0, "highest_NQR_line_MHz": 1.8}, "O14": {"Vzz_1e21_V_per_m2": 9.65, "asymmetry": 0.53, "isotope": "17O", "quadrupole_coupling_size_MHz": 5.97, "highest_NQR_line_MHz": 1.71}, "O15": {"Vzz_1e21_V_per_m2": 9.73, "asymmetry": 0.5, "isotope": "17O", "quadrupole_coupling_size_MHz": 6.02, "highest_NQR_line_MHz": 1.73}, "O16": {"Vzz_1e21_V_per_m2": 9.53, "asymmetry": 0.03, "isotope": "17O", "quadrupole_coupling_size_MHz": 5.9, "highest_NQR_line_MHz": 1.77}, "O17": {"Vzz_1e21_V_per_m2": 9.82, "asymmetry": 0.04, "isotope": "17O", "quadrupole_coupling_size_MHz": 6.08, "highest_NQR_line_MHz": 1.82}, "O18": {"Vzz_1e21_V_per_m2": 9.7, "asymmetry": 0.54, "isotope": "17O", "quadrupole_coupling_size_MHz": 6.0, "highest_NQR_line_MHz": 1.71}, "O19": {"Vzz_1e21_V_per_m2": 9.64, "asymmetry": 0.5, "isotope": "17O", "quadrupole_coupling_size_MHz": 5.97, "highest_NQR_line_MHz": 1.71}, "O20": {"Vzz_1e21_V_per_m2": 9.37, "asymmetry": 0.16, "isotope": "17O", "quadrupole_coupling_size_MHz": 5.8, "highest_NQR_line_MHz": 1.73}, "O21": {"Vzz_1e21_V_per_m2": 9.69, "asymmetry": 0.04, "isotope": "17O", "quadrupole_coupling_size_MHz": 6.0, "highest_NQR_line_MHz": 1.8}, "O22": {"Vzz_1e21_V_per_m2": 9.8, "asymmetry": 0.32, "isotope": "17O", "quadrupole_coupling_size_MHz": 6.06, "highest_NQR_line_MHz": 1.78}, "O23": {"Vzz_1e21_V_per_m2": 9.56, "asymmetry": 0.51, "isotope": "17O", "quadrupole_coupling_size_MHz": 5.92, "highest_NQR_line_MHz": 1.7}, "O24": {"Vzz_1e21_V_per_m2": 9.28, "asymmetry": 0.14, "isotope": "17O", "quadrupole_coupling_size_MHz": 5.74, "highest_NQR_line_MHz": 1.72}}}, "ground_state": {"method": "r²SCAN+U", "program": "dft", "energy_above_hull_meV_per_atom": 54, "magnetic_order": "antiferromagnetic"}, "notes_on_the_results": {"notes": ["Where the asymmetry is near 1, Vzz's sign and axis say little.", "The remaining notes are on the crystal's structure and ground state.", "The crystal's structure is within 0.1 Å of space group R3.", "The crystal's relaxation began in space group R3 with 36 atoms in the primitive cell, and didn't keep that symmetry.", "The electrons with a U may settle in several states, and this is the lowest that a search found in this cell."]}, "run_times": {"this_property": ["r²SCAN+U single point with electric field gradients (72 atoms, 60 k-points, spin-polarised): 18 min on 16 vCPUs (AMD EPYC)."]}}